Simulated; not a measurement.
{"film": "MoSi2", "face": "tetragonal MoSi₂(110)", "precursor": "MoBr4", "co_reactants": ["SiH3CH3"], "about": "A calculated cycle of thermal atomic layer deposition (ALD), in growth on one face of the film itself, so it says nothing of nucleation on another material. Its values are calculated, and use a measurement only where they say so. The precursor and the process may never have been tried, and volatility wasn't calculated. * marks an adsorbed species, (g) a gas and (s) a solid. Formulas show which atoms are joined, and no multiple bonds.", "caveat": "In rev-vdW-DF2's tests of this slab with Cl, CO and an adatom, a finer k-mesh than the energies' moved an energy of adsorption by up to 0.005 eV (0.2%), a wider cell (where the site was the same) by 0.007 eV (0.3%), and more held layers by 0.04 eV (2.1%), where the percentages are of those energies' mean size. The film is taken to be this form of the crystal, though it may grow in another, or be amorphous.", "series": ["Thermal ALD on tetragonal MoSi₂(110) with SiH3CH3, in which the metal's precursor changes", "Thermal ALD on tetragonal MoSi₂(110) from MoBr4, in which the co-reactant changes", "Thermal ALD from MoBr4 and SiH3CH3, in which the film or its face changes"], "conditions": "MoBr4 at 10 Pa for 2 s, then SiH3CH3 at 100 Pa for 10 s, each followed by 5 s in vacuum.", "method": {"slab": "The slab was cut from the crystal at rev-vdW-DF2's lattice (a = 3.215, c = 7.867 Å), and is 6.8 Å thick, with its lowest 50% of atoms held and Mo and Si outermost. In rev-vdW-DF2 its surface energy is 8% above that of the lowest face that was tried, (112), at chemical potentials midway between those of the film's equilibria with its two neighbouring solids.", "dft": "Plane-wave PAW DFT in our DFT code. Each adsorbed fragment and each step was calculated alone on a slab about 11 to 14 Å wide. Learned potentials proposed poses and paths, and rev-vdW-DF2 gave the structures and the adsorbates' harmonic vibrations. r²SCAN+rVV10, optB88-vdW and RPBE are single points on those. optB88-vdW is close kin to rev-vdW-DF2, so their agreement shows little. RPBE has no dispersion, and can leave a molecule unbound on those structures, which acts as a false barrier to its landing, so its kinetics means little for bulky precursors.", "network": "The steps were listed by rule: the loss of each ligand, the scissions of small fragments, chosen transfers of H and of ligands, and the ways to volatile products. A step outside that list may be faster. A metal complex or silane that any of our cycles doses is taken only in the pose in which it lands, even where a step makes it on the face. Some have a form that is lower by 0.2 to about 2 eV, so such a step can be far too slow. No step here joins C* to C2*, which can matter. ", "rates": "Harmonic transition-state theory, on the adsorbates' own modes less a saddle's lowest, with those under 50 cm⁻¹ raised to that, and ideal gases with their full entropy. There's no tunnelling, and equivalent paths count once. Diffusion and a molecule's landing in its adsorbed state are assumed to have no barrier. An atom joins or leaves a solid, with no barrier, as a bare adatom. On a flat face a lone one usually lies well above the solid, so the last ligand may leave more easily at a real step or island. A metal atom can also do so with one of the face's O, as at a kink, and in a further run with one halogen. Either can give etching, which may or may not be real. Where DFT's layers of a compound film's own elements, or of Al or Zn, gather into islands, atoms also pass straight between those and the solids, which can speed etching as well as growth, though a step's values are a lone adatom's. Other atoms first have to leave theirs.", "simulation": "Our own mean-field rate equations, with 15 sites a nm² and nothing fitted to measurements, ran from the clean face for up to 100 cycles. Residues can go on building up for thousands, so even a growth that isn't marked as still changing may later fall, or stop. By-products never return, one with a metal, Si or B but no C or H leaves no faster than its vapour pressure in that functional allows (where it isn't also a reactant, and the calculated solids and 100 Pa of O2 can make it up; RPBE's is often many powers of ten above the others', and can give false etching), and the face keeps its structure. In a cycle, residues stay on top and block the face, and a solid that their chemical potentials favour is only noted. The precursor was also run by itself, on the steps that all its cycles on this face share, and once more with its metal's carbides, nitrides, oxides and phosphides free to grow and one atomic layer of the film within reach. Any carbon of its own can also become graphite, with no barrier, in a third such run, and in no other. In those three its own O, and its N except on a nitride, are crowded as its other fragments are. No other solid has a surface of its own, so the model can miss the growth of an oxide that ends a real window. The cycles ended sooner only where they repeated exactly, or were very slow to integrate. Any others are marked as still changing if their deposit varied by over 5% plus 0.005 atoms a nm² in the last 30, unless they swing. A swing's mean can depend on the time steps. The metal and each calculated compound of the film's two elements can grow, with no barrier to nucleation or to mixing, though a bare metal atom reaches a compound only through its pure solid, and one atomic layer of the earlier film can react in each cycle, or in the whole of a reactant's run by itself. Many windows rest on that depth. Si or B that nothing takes up stays adsorbed, so its dose limits itself by assumption. Bare foreign adatoms that are under 1e-20 a site name no solid, unless the face also holds islands of them, or bare carbon chains.", "crowding": "A fragment's binding weakens as in DFT's layers of it, or of one with the same two or more atoms other than H, and steeply beyond the densest, which a small cell can make too sharp for a large ligand. Any other, and NH3, is raised by the layer's spreading pressure times its van der Waals footprint, and if it's volatile by at most its binding. Any attraction in DFT's layers is left out, unless single atoms gather into islands. A gas with a calculated vapour pressure counts as volatile above 1e-4 Pa, a sharp switch that can itself start or stop the growth. Only this cycle's own layers lend their curves, so another cycle on this face may crowd the same fragment differently. A molecule that may lie on top of the layer takes almost no room, so one that evaporates slowly can pile up past a layer. A metal complex's saddle is raised as its reactants are, and any other by the mean of its two sides. There are no hydrogen bonds between unlike species, so NH3 and H2O are hindered too much. In 5678 of our rev-vdW-DF2 calculations of a fragment or a saddle in a layer of another, made after this rule was chosen, the mean rise was 0.52 eV, and 0.80 eV by this rule, whose mean error was 0.50 eV (77% of the rises' mean size). 40% of those layers were of O, CO, Cl or F, and 75% on pure metals. A full layer can jam, since a step's products need their whole size in it, which can give a false lack of growth. Growth can be very sensitive to those sizes: making one residue 7% smaller cut one cycle's a hundredfold, and giving fragments that differ only in H their own sizes, in place of one, moved some onsets by over 200 K, in several functionals alike. The model also assumes that H crowds only H, that bare metal atoms crowd only each other, that a co-reactant's own O, N, halogen, Si, B, Al or Zn species crowd only each other (but for O beside a halide or oxide precursor), and that all the rest crowd each other. In DFT's layers those groups do crowd each other. The assumption stands in for a real layer's defects and for reactions on top of it, so the groups' amounts can add up to more than a real face holds. One further run has a single group."}, "checks_against_measurements": ["This model missed our pass mark against published processes (70% of each outcome right, and temperatures within 50 K, better than guessing their median and 75% in order). So did an earlier version, whose cases guided its changes. It ran at its own doses, on flat faces, and is fitted to no case, but wasn't built blind to any. Growth counted, self-limited or not, at any temperature that the paper tried, unless one foreign solid stayed favoured. The figures are rev-vdW-DF2's. Its new cases are too few for a pass. Of 6 processes that grew the metal, it grew it in 3, but all of those are just old cases with one more dose. In 6 that grew an oxide or a nitride, it grew no metal, but nothing else either. For 7 precursors, its temperatures of decomposition were a mean 219 K from the published ones (42% of the absolute temperature; +162 K with its sign), or 120 K (23%; +40 K) if their carbon can become graphite, against 85 K for guessing their median. Many of the published ones are only upper bounds, and one is disputed. On the old cases, which are no test of the changes, it grew the metal in 19 of the 24 that did (RPBE in 4, and rev-vdW-DF2 in 2 if every adsorbate crowds every other), and wrongly in 3 of the 11 that didn't. It was off by 78 K (16%; +58 K) in 18 lowest reported temperatures of growth, against 47 K for guessing, and by 267 K (50%; +255 K) in 8 of decomposition, or 126 K (24%; +37 K) with graphite, against 86 K. Temperatures outside 50 to 650 °C count as those ends, and without graphite 9 of the 15 precursors didn't decompose below 650 °C. Most of the processes that grew the metal burn the ligands of Ru, Rh or Ir, and none confirms the model's growth from a chloride, or of a silicide or an aluminide.", "The model also missed our pass mark on published processes for Co, Cu, Ni, Pt, W and four nitrides, with no silicide or aluminide among them. They were listed beforehand, but the model was then changed after runs on closely related cycles, and a few weren't calculated. In rev-vdW-DF2 it grew the metal in 13 of 15 that did (7 if every adsorbate crowds every other, and 4 in RPBE), though two of those were only a Cu precursor's own decomposition. The count stayed at 13 until more of nitrogen's steps were added, which made it 14, but that came after these results had been seen, so the gain is no test. It grew the metal in just 2 of 12 more that had been set aside as poorer tests. It grew a conducting nitride in 2 of 10 that did, and only from 450 °C. Of 28 that gave an oxide, another nitride or nothing, it wrongly grew the conductor in 11 (4 with that crowding), and nothing in 14. With O₂ or O₃ as the only co-reactant, all 12 processes of Co, Cu, Ni and W really gave oxides, but it gave the metal in 7. It was off by a mean 122 K (23% of the absolute temperature; +89 K with its sign) in 11 lowest reported temperatures of growth, most of all on the nitrides, against 79 K for guessing their median. In 11 temperatures of decomposition, many only bounds and none on Cu or Ni, it was off by 264 K (51%; +264 K), or 135 K (26%; +84 K) with graphite, against 66 K. Those figures count as 650 °C the 2 that didn't grow below that, and the 7 that didn't decompose (1 with graphite).", "Against the tabulated enthalpies of 26 whole reactions of 12 precursors (halides, carbonyls and RuO₄), for each molecule of precursor, the mean absolute error was 1.57 eV (47% of the mean size) in rev-vdW-DF2, 1.59 (47%) in r²SCAN+rVV10, 1.94 (57%) in optB88-vdW and 1.76 (52%) in RPBE. Every one was too far uphill in every method, so the methods' spread doesn't show this error. VASP repeated three of them in all but RPBE, and was a further 0.05 to 0.36 eV uphill (2% to 13% of the error). In rev-vdW-DF2, 93 differences between them of over 0.3 eV (5.1 on average) were 15% off, and 95% had the right sign. So rev-vdW-DF2 missed our pass mark (0.5 eV and 15%). For 3 that burn two precursors' ligands, the mean absolute error was 5.53 eV (8.9% of the mean size) in rev-vdW-DF2, 4.46 (7.1%) in r²SCAN+rVV10, 5.67 (9.1%) in optB88-vdW and 4.88 (7.8%) in RPBE. So rev-vdW-DF2 missed our pass mark (the same).", "Against 15 barriers of small molecules on Ru, Rh, Ir and NiAl, derived from measurements (three are those of functionals that match molecular beams, one of them RPBE), the mean absolute error was 0.41 eV (46% of the mean size) in rev-vdW-DF2, 0.50 (55%) in r²SCAN+rVV10, 0.35 (39%) in optB88-vdW and 0.16 (18%) in RPBE. On average rev-vdW-DF2 put the 7 from the gas 0.56 eV (77%) too low, the 5 splittings on the surface 0.29 eV (31%) too low and the 3 recombinations 0.28 eV (22%) too high. In rev-vdW-DF2, 29 differences between them of over 0.2 eV (0.87 on average) were 58% off, and 86% had the right sign. So rev-vdW-DF2 missed our pass mark (0.2 eV and 25%, with differences under 50% off and 85% right in sign). RPBE met it. Trends between faces are barely tested. No measured case had a halogen, a precursor or a large ligand, or was on Mo or a silicide.", "Against 9 binding energies of H, O and small molecules on Ru, Rh and Ir, derived from measurements, the mean absolute error was 0.33 eV (29% of the mean size) in rev-vdW-DF2, 0.49 (43%) in r²SCAN+rVV10, 0.33 (29%) in optB88-vdW and 0.29 (25%) in RPBE. In rev-vdW-DF2, all of them were too strong. RPBE's error is mostly that of NH₃ and two alkanes, which it binds too weakly or not at all. In rev-vdW-DF2, 7 differences between them of over 0.2 eV (0.61 on average) were 25% off, and 100% had the right sign. So rev-vdW-DF2 missed our pass mark (0.2 eV and 25%, with differences under 50% off and 85% right in sign). Trends between faces are barely tested. No measured case had a halogen, a precursor or a large ligand, or was on Mo or a compound."], "this_network": {"fragments": 48, "steps": {"with a saddle": 63, "with no saddle on their lowest proposed path": 6, "with an estimated top": 3, "dropped, since a fragment of theirs falls apart by itself": 1, "left out for want of a value": 1}, "layers": 11, "left_out": ["SiBrCH3* → CH3* + SiBr*"]}, "how_steps_are_given": "Each functional's list is the reaction energy and the barrier (electronic, in eV), and log10 of the rate constant per second at 200, 300 and 400 °C. All are for the bare face, and count from reactants that lie apart, so crowding changes them. A rate is the constant times each reactant's coverage, and a landing's is for one site at its dose's pressure. The bonds and the prefactor are rev-vdW-DF2's, and the prefactor goes with the electronic barrier at 300 °C. The lists of fastest steps rank only scissions, chosen transfers and desorption, and not additions or most other reverse steps, which may be faster.", "cycle": {"simulation": "rev-vdW-DF2's at 400 °C", "outcome": "no growth of MoSi2, with solid C favoured", "route": "A closed route for one unit of film, which doesn't run at any useful rate. It's pieced together from the commonest steps in any of that simulation's cycles, with a preference for taking up a co-reactant and for ordinary by-products.", "net": {"reaction": "MoBr4(g) + 3 SiH3CH3(g) → MoSi2(s) + SiBr4(g) + 3 H2(g) + 3 CH4(g)", "electronic energy, and free energy at 200, 300 and 400 °C with each gas at 1 bar, in eV": {"rev-vdW-DF2": [-4.72, -5.75, -5.97, -6.19], "r²SCAN+rVV10": [-4.53, -5.56, -5.78, -6.0], "optB88-vdW": [-4.02, -5.06, -5.28, -5.5], "RPBE": [-3.96, -4.99, -5.21, -5.43]}, "agreement": "The functionals agree on the sign at 300 °C, where they differ by up to 0.76 eV, or 14% of its mean size.", "by_other_methods": {"about": "Enthalpy at 298 K, partly from measurement. The gases and the solid's free atoms are in each method, in Gaussians, with rev-vdW-DF2's vibrations. The atoms condense by their elements' measured enthalpies of sublimation (CRC Handbook, 2000), and a compound forms from its elements in rev-vdW-DF2. It has no spin–orbit coupling, whose lowering of a heavy atom would put deposition further downhill. No rate or simulation uses it. Against the tabulated enthalpies of 12 reductions of gaseous halides and oxides by H₂, the mean absolute error was 0.46 eV (20% of the mean size) in ωB97M-V, 0.55 (23%) in ωB97M(2) and 0.35 (15%) in CCSD(T). So ωB97M-V missed our pass mark (0.5 eV and 15%). On the 26 reactions by which the slabs' methods were checked, the mean absolute error was 0.72 eV (21% of the mean size) in ωB97M-V, 0.85 (25%) in ωB97M(2) and 0.32 (9.4%) in CCSD(T). On the 3 that burn ligands, the mean absolute error was 1.68 eV (2.7% of the mean size) in ωB97M-V, 1.68 (2.7%) in ωB97M(2) and 0.32 (2.1%) in CCSD(T) (on the 1 that gave a value). No scored case had Rh or Ir.", "enthalpy_at_25_°C_eV": {"CCSD(T)": -5.68, "ωB97M-V": -5.52, "ωB97M(2)": -5.22}}}, "doses": [{"dose": "MoBr4", "sum": "MoBr4(g) + 3 Si* → MoSi2(s) + SiBr4(g)", "steps": [{"step": "MoBr4(g) → MoBr4*", "rev-vdW-DF2": [-5.46, 0.0, 3.6, 3.6, 3.5], "r²SCAN+rVV10": [-5.47, 0.0, 3.6, 3.6, 3.5], "optB88-vdW": [-5.34, 0.0, 3.6, 3.6, 3.5], "RPBE": [-3.37, 0.0, 3.6, 3.6, 3.5]}, {"step": "MoBr4* → MoBr3* + Br*", "rev-vdW-DF2": [0.37, 0.54, 7.3, 8.3, 9.0], "r²SCAN+rVV10": [0.55, 0.55, 8.0, 9.0, 9.7], "optB88-vdW": [0.32, 0.49, 7.9, 8.8, 9.4], "RPBE": [0.2, 0.43, 8.6, 9.3, 9.9], "bonds_at_the_saddle": "Mo–Br 3.72 Å", "log10_prefactor": 13.1}, {"step": "MoBr3* → MoBr2* + Br*", "note": "Its lowest proposed path only rose, with no saddle, so the barrier is a lower bound for that path.", "rev-vdW-DF2": [0.1, 0.1, 11.7, 11.8, 11.9], "r²SCAN+rVV10": [0.09, 0.09, 12.3, 12.5, 12.7], "optB88-vdW": [0.08, 0.08, 11.7, 11.9, 11.9], "RPBE": [0.04, 0.04, 11.9, 12.0, 12.1], "log10_prefactor": 12.6}, {"step": "MoBr2* → MoBr* + Br*", "rev-vdW-DF2": [0.61, 1.5, 3.5, 4.9], "r²SCAN+rVV10": [0.71, 1.15, 0.8, 3.0, 4.5], "optB88-vdW": [0.54, 1.06, 1.8, 3.7, 5.1], "RPBE": [0.33, 1.07, 1.8, 3.7, 5.1], "bonds_at_the_saddle": "Mo–Br 3.48 Å", "log10_prefactor": 13.1}, {"step": "MoBr* → Mo* + Br*", "rev-vdW-DF2": [0.62, 0.83, 3.9, 5.4, 6.5], "r²SCAN+rVV10": [0.75, 0.9, 3.2, 4.8, 6.0], "optB88-vdW": [0.63, 0.84, 3.8, 5.3, 6.4], "RPBE": [0.83, 1.0, 2.0, 3.9, 5.2], "bonds_at_the_saddle": "Mo–Br 4.88 Å", "log10_prefactor": 12.7}, {"step": "Br* + Si* → SiBr*", "rev-vdW-DF2": [0.43, 0.47, 7.5, 8.3, 9.0], "r²SCAN+rVV10": [0.5, 0.58, 6.3, 7.4, 8.1], "optB88-vdW": [0.46, 0.48, 7.4, 8.3, 8.9], "RPBE": [0.43, 0.48, 7.3, 8.2, 8.9], "bonds_at_the_saddle": "Si–Br 3.31 Å", "log10_prefactor": 12.5}, {"step": "SiBr* + Br* → SiBr2*", "rev-vdW-DF2": [0.07, 0.47, 7.4, 8.2, 8.9], "r²SCAN+rVV10": [0.16, 0.54, 6.7, 7.7, 8.4], "optB88-vdW": [0.09, 0.5, 7.1, 8.0, 8.7], "RPBE": [0.14, 0.54, 6.7, 7.7, 8.4], "bonds_at_the_saddle": "Si–Br 4.34 Å", "log10_prefactor": 12.4}, {"step": "SiBr2* + Br* → SiBr3*", "rev-vdW-DF2": [0.41, 0.54, 6.4, 7.4, 8.1], "r²SCAN+rVV10": [0.38, 0.52, 6.6, 7.6, 8.3], "optB88-vdW": [0.44, 0.54, 6.4, 7.4, 8.1], "RPBE": [0.3, 0.41, 7.8, 8.6, 9.1], "bonds_at_the_saddle": "Si–Br 3.87 Å", "log10_prefactor": 12.2}, {"step": "SiBr3* + Br* → SiBr4*", "rev-vdW-DF2": [0.6, 0.93, 2.1, 3.9, 5.1], "r²SCAN+rVV10": [0.62, 0.93, 2.1, 3.8, 5.0], "optB88-vdW": [0.57, 0.89, 2.5, 4.2, 5.4], "RPBE": [0.61, 0.92, 2.3, 4.0, 5.2], "bonds_at_the_saddle": "Br–Si 3.89 Å", "log10_prefactor": 12.0}, {"step": "SiBr4* → SiBr4(g)", "rev-vdW-DF2": [2.52, 2.52, -9.9, -5.4, -2.3], "r²SCAN+rVV10": [2.35, 2.35, -8.1, -3.9, -1.0], "optB88-vdW": [2.55, 2.55, -10.3, -5.8, -2.6], "RPBE": [0.96, 0.96, 6.7, 8.3, 9.4], "log10_prefactor": 16.7}, {"step": "Mo* → Mo(s)", "reaction_energy_eV": {"rev-vdW-DF2": -1.89, "r²SCAN+rVV10": -2.04, "optB88-vdW": -1.8, "RPBE": -1.8}}, {"step": "5/3 Mo(s) + Si* → 1/3 Mo5Si3(s)", "times": "3/5", "reaction_energy_eV": {"rev-vdW-DF2": -0.68, "r²SCAN+rVV10": -0.79, "optB88-vdW": -0.56, "RPBE": -0.77}}, {"step": "1/7 Mo5Si3(s) + Si* → 5/7 MoSi2(s)", "times": "7/5", "reaction_energy_eV": {"rev-vdW-DF2": -0.23, "r²SCAN+rVV10": -0.28, "optB88-vdW": -0.11, "RPBE": -0.3}}]}, {"dose": "SiH3CH3", "sum": "3 SiH3CH3(g) → 3 H2(g) + 3 CH4(g) + 3 Si*", "steps": [{"step": "SiH3CH3(g) → SiH3CH3*", "times": "3", "rev-vdW-DF2": [-1.36, 0.0, 5.1, 5.0, 5.0], "r²SCAN+rVV10": [-1.48, 0.0, 5.1, 5.0, 5.0], "optB88-vdW": [-1.22, 0.0, 5.1, 5.0, 5.0], "RPBE": [-0.53, 0.0, 5.1, 5.0, 5.0]}, {"step": "SiH3CH3* → SiH2CH3* + H*", "times": "3", "rev-vdW-DF2": [0.03, 0.03, 12.7, 12.7, 12.8], "r²SCAN+rVV10": [0.13, 0.13, 11.6, 12.0, 12.3], "optB88-vdW": [-0.03, 0.01, 12.7, 12.7, 12.8], "RPBE": [-0.01, 0.02, 12.6, 12.7, 12.7], "bonds_at_the_saddle": "Si–H 2.31 Å", "log10_prefactor": 13.0}, {"step": "SiH2CH3* → SiHCH3* + H*", "times": "3", "rev-vdW-DF2": [-0.3, 0.24, 11.0, 11.4, 11.6], "r²SCAN+rVV10": [-0.38, 0.2, 11.4, 11.7, 11.9], "optB88-vdW": [-0.24, 0.28, 10.5, 11.0, 11.3], "RPBE": [-0.26, 0.29, 10.5, 10.9, 11.3], "bonds_at_the_saddle": "Si–H 2.77 Å", "log10_prefactor": 13.5}, {"step": "SiHCH3* → SiCH3* + H*", "times": "3", "note": "Its lowest proposed path had no saddle. Any further barrier is the height of a pose on that path over the lowest one.", "rev-vdW-DF2": [0.13, 0.13, 13.0, 13.1, 13.1], "r²SCAN+rVV10": [0.18, 0.18, 12.5, 12.9, 13.1], "optB88-vdW": [0.12, 0.12, 13.0, 13.1, 13.1], "RPBE": [0.14, 0.14, 12.9, 13.1, 13.1], "log10_prefactor": 14.3}, {"step": "SiCH3* → CH3* + Si*", "times": "3", "rev-vdW-DF2": [0.42, 1.05, 1.3, 3.2, 4.5], "r²SCAN+rVV10": [0.52, 1.22, -0.6, 1.7, 3.2], "optB88-vdW": [0.42, 1.06, 1.2, 3.1, 4.5], "RPBE": [0.72, 1.28, -1.1, 1.2, 2.8], "bonds_at_the_saddle": "C–Si 2.33 Å", "log10_prefactor": 12.4}, {"step": "CH3* + H* → CH4*", "times": "3", "rev-vdW-DF2": [-0.41, 0.5, 8.0, 9.0, 9.7], "r²SCAN+rVV10": [-0.48, 0.52, 7.8, 8.8, 9.5], "optB88-vdW": [-0.44, 0.54, 7.6, 8.7, 9.4], "RPBE": [-0.66, 0.4, 9.1, 9.9, 10.5], "bonds_at_the_saddle": "C–H 1.67 Å", "log10_prefactor": 13.4}, {"step": "CH4* → CH4(g)", "times": "3", "rev-vdW-DF2": [0.24, 0.24, 11.4, 11.7, 11.9], "r²SCAN+rVV10": [0.28, 0.28, 11.0, 11.3, 11.5], "optB88-vdW": [0.25, 0.25, 11.3, 11.6, 11.8], "RPBE": [-0.14, 0.0, 13.0, 13.1, 13.1], "log10_prefactor": 13.8}, {"step": "2 H* → H2*", "times": "3", "rev-vdW-DF2": [-0.14, 0.15, 11.0, 11.3, 11.5], "r²SCAN+rVV10": [-0.21, 0.1, 11.5, 11.7, 11.8], "optB88-vdW": [-0.1, 0.22, 10.3, 10.7, 11.0], "RPBE": [-0.2, 0.11, 11.4, 11.6, 11.8], "bonds_at_the_saddle": "H–H 1.38 Å", "log10_prefactor": 12.6}, {"step": "H2* → H2(g)", "times": "3", "rev-vdW-DF2": [0.61, 0.61, 8.6, 9.6, 10.3], "r²SCAN+rVV10": [0.69, 0.69, 7.7, 8.9, 9.7], "optB88-vdW": [0.55, 0.55, 9.3, 10.1, 10.7], "RPBE": [0.38, 0.38, 11.1, 11.6, 12.0], "log10_prefactor": 15.0}]}]}, "competing_reactions": {"fastest_steps_of_each_reactant_and_ligand": {"MoBr4*": [{"step": "MoBr4* → MoBr3* + Br*", "values": "as above"}, {"step": "MoBr4* + SiH3* → MoBr3* + SiH3Br*", "rev-vdW-DF2": [0.49, 0.7, 5.8, 7.1, 8.0], "r²SCAN+rVV10": [0.67, 0.67, 6.3, 7.6, 8.6], "optB88-vdW": [0.48, 0.68, 6.0, 7.3, 8.2], "RPBE": [0.36, 0.7, 5.8, 7.1, 8.1], "bonds_at_the_saddle": "Mo–Br 4.37 Å, Br–Si 3.06 Å", "log10_prefactor": 13.3}, {"step": "MoBr4* + Si* → MoBr3* + SiBr*", "rev-vdW-DF2": [0.8, 1.08, 1.8, 3.8, 5.2], "r²SCAN+rVV10": [1.05, 1.11, 1.4, 3.5, 5.0], "optB88-vdW": [0.77, 1.05, 2.1, 4.1, 5.4], "RPBE": [0.62, 1.02, 2.4, 4.3, 5.6], "bonds_at_the_saddle": "Mo–Br 3.72 Å, Br–Si 2.65 Å", "log10_prefactor": 13.3}, {"step": "MoBr4* → MoBr4(g)", "rev-vdW-DF2": [5.46, 5.46, -38.5, -28.6, -21.7], "r²SCAN+rVV10": [5.47, 5.47, -38.7, -28.8, -21.8], "optB88-vdW": [5.34, 5.34, -37.3, -27.6, -20.8], "RPBE": [3.37, 3.37, -16.3, -10.3, -6.0], "log10_prefactor": 19.4}], "SiH3CH3*": [{"step": "SiH3CH3* → SiH2CH3* + H*", "values": "as above"}, {"step": "SiH3CH3* → SiH3CH3(g)", "rev-vdW-DF2": [1.36, 1.36, 1.5, 4.0, 5.7], "r²SCAN+rVV10": [1.48, 1.48, 0.3, 3.0, 4.9], "optB88-vdW": [1.22, 1.22, 3.0, 5.3, 6.8], "RPBE": [0.53, 0.53, 10.3, 11.3, 12.0], "log10_prefactor": 16.0}, {"step": "SiH3CH3* → SiH3* + CH3*", "rev-vdW-DF2": [0.5, 1.11, -0.1, 2.0, 3.5], "r²SCAN+rVV10": [0.61, 1.2, -1.1, 1.2, 2.8], "optB88-vdW": [0.45, 1.12, -0.2, 1.9, 3.4], "RPBE": [0.59, 1.21, -1.1, 1.2, 2.7], "bonds_at_the_saddle": "C–Si 2.30 Å", "log10_prefactor": 11.8}]}, "the_precursor_alone": {"about": "One dose and purge of the precursor on the clean face at 400 °C, in rev-vdW-DF2's simulation.", "gases_given_off_less_taken_up_per_nm2": {"MoBr4(g)": -10, "SiBr4(g)": 5.5, "MoBr3(g)": 0.99}, "left_on_each_nm2": {"MoBr4*": 2.3, "SiBr3*": 1.2, "SiBr4*": 0.46, "SiBr2*": 0.075}, "doubt": "For its gases to leave at 400 °C, the model's crowding has to weaken their binding: MoBr3's by at least 2.5 eV. On a real face they may stay, or react in another way.", "one_of_its_routes": "MoBr4(g) → MoBr4*", "steps": [{"step": "MoBr4(g) → MoBr4*", "values": "as above"}]}, "by_thermodynamics": {"about": "Each reactant's most favourable overall reaction by itself or with the film, whatever its rate, among the calculated solids and this network's gases, by rev-vdW-DF2's free energy at 300 °C.", "MoBr4": {"reaction": "8/7 MoSi2(s) + MoBr4(g) → 3/7 Mo5Si3(s) + SiBr4(g)", "electronic energy, and free energy at 200, 300 and 400 °C with each gas at 1 bar, in eV": {"rev-vdW-DF2": [-1.67, -1.53, -1.5, -1.47], "r²SCAN+rVV10": [-1.45, -1.31, -1.28, -1.25], "optB88-vdW": [-1.63, -1.49, -1.46, -1.43], "RPBE": [-1.31, -1.17, -1.14, -1.11]}, "agreement": "The functionals agree on the sign at 300 °C, where they differ by up to 0.36 eV, or 27% of its mean size."}, "SiH3CH3": {"reaction": "SiH3CH3(g) → SiC(s) + 3 H2(g)", "electronic energy, and free energy at 200, 300 and 400 °C with each gas at 1 bar, in eV": {"rev-vdW-DF2": [-0.01, -1.2, -1.38, -1.57], "r²SCAN+rVV10": [0.08, -1.11, -1.29, -1.48], "optB88-vdW": [0.03, -1.17, -1.35, -1.53], "RPBE": [0.6, -0.59, -0.77, -0.96]}, "agreement": "The functionals agree on the sign at 300 °C, where they differ by up to 0.61 eV, or 51% of its mean size."}}, "decomposition_in_the_gas": {"method": "Single points in Gaussian bases in our DFT code, on PBE0-D3(BJ) structures, for the single steps that a search with the learned potential OrbMol-v2 found likeliest. Saddles have transition-state theory's rates, and bonds that break without one a ceiling, from rejoining at every collision. The rates are for 10 Pa of the vapour in 100 Pa of N2, and are forward ones alone, so less is lost where the products rejoin. Surfaces, chains and routes of several steps aren't counted, and can be far faster. Against 5 measured rates of silanes' and aluminium alkyls' eliminations at high pressure, the rates were off by a mean factor of 18.1 in ωB97M-V, 19.8 in PBE0-D3(BJ) and 86.0 in r²SCAN-D4. As free-energy barriers, in ωB97M-V, 8 differences between them of over 0.2 eV (0.68 on average) were 29% off, and 100% had the right sign. So ωB97M-V missed our pass mark (tenfold, with differences under 50% off and 85% right in sign). No transition metal's rate was checked, nor the slowing at low pressure. These rates aren't in the simulation.", "MoBr4": {"fastest_at_400_°C": "MoBr4 → MoBr3 + Br", "log10 of a ceiling on the calculated channels' forward rate per second at 200, 300 and 400 °C": {"ωB97M-V": [-12.1, -7.7, -4.7], "PBE0-D3(BJ)": [-14.4, -9.6, -6.3], "r²SCAN-D4": [-16.7, -11.4, -7.8], "ωB97M(2)": [-14.8, -9.8, -6.5], "CCSD(T)": [-13.7, -9.0, -5.8]}}, "SiH3CH3": {"fastest_at_400_°C": "SiH3CH3 → SiHCH3 + H2", "doubts": ["This molecule is one of the check's. At 915 °C and high pressure, ωB97M-V's rate for single molecules is 1.8 times too slow."], "log10 of the calculated channels' forward rate per second at 200, 300 and 400 °C": {"ωB97M-V": [-14.1, -9.2, -5.7], "PBE0-D3(BJ)": [-12.9, -8.2, -4.9], "r²SCAN-D4": [-12.6, -7.9, -4.7], "ωB97M(2)": [-15.1, -10.0, -6.4], "CCSD(T)": [-14.6, -9.5, -6.0]}}}}, "simulated_growth": {"about": "Simulated every 25 °C. Growth is the metal's atoms a nm² in the last cycle, and counts from 0.15. It's unlimited, as in chemical vapour deposition, if it's over 30 or if a dose of the precursor by itself still deposits over a quarter as much after 200 to 1,900 s of it, on the shared steps, which lack any traps or routes that this cycle's add. That deposit may then still be changing, by tenfold or more. What one reactant deposits otherwise is named at about that share, and etching is a net loss of the metal. Such rates assume an endless supply of gas. Self-limited growth needn't be saturated, since the cycle may clear the residues that stop a reactant by itself. A window is where growth is self-limited, the metal's share of the deposit is within 9 at.% of the film's, the precursor doesn't go on depositing with its residues, and no foreign solid is named. One is named only if it's favoured at the end of every dose (in unlimited growth, of the precursor's), among the elements and the incomplete set of compounds, nearly all binary, that were calculated. The face also has to hold over one atom a nm² of each of its foreign elements, even if only in whole ligands, so a solid may be favoured within a window too. Of several, the one that gains most for each of its atoms is named, though another may be more stable. All four functionals put every checked deposition from a halide, a carbonyl or RuO4 too far uphill, by about half of its enthalpy's mean size, so a lack of growth, or etching, may be false even where they agree.", "doubt": "Any metal from the precursor by itself grows at this compound face's rates, though it would soon cover the face, so such growth may be false. MoBr3 leaves as fast as its vapour pressure in the model allows at 400 to 475 °C in r²SCAN+rVV10. That rate is an upper bound, and the pressure can be several powers of ten off, so any etching, onset or end of growth there is unsure. Whether rev-vdW-DF2 has a window rests on which adsorbates are assumed to crowd each other.", "rev-vdW-DF2": {"outcomes": {"50 to 650 °C": "no growth of MoSi2, with solid C favoured"}, "°C": [100, 150, 200, 250, 300, 350, 400], "Mo in a cycle": [0, 0, 0, 0, 0, 0, 0], "Si in a cycle": [0, 0, 0, 0, 0, 0, 0], "Mo from the precursor alone": [0, 0.013, 0, 0.019, 0.013, 0, 0], "at_400_°C_where_the_cycles_give_no_growth": {"left_on_each_nm2": {"Si*": 14, "C2*": 9.1}, "most_limiting_step": "None was confirmed. Making MoBr4* → MoBr3* + Br* ten times faster both ways raises the growth a few cycles later from 4.4e-07 to 1.8e-06, the most of 31 tried that pile up no residue, but that gain fades. Over the last 20 of 200 more cycles the mean growth is 7.5e-08 with that haste, and 1.2e-07 without. No other step was followed so long."}}, "r²SCAN+rVV10": {"outcomes": {"50 to 375 °C": "no growth of MoSi2, with solid C favoured", "400 to 425 °C": "self-limited growth, with solid C favoured", "450 to 650 °C": "no growth of MoSi2, with solid C favoured"}, "°C": [100, 150, 200, 250, 300, 350, 400], "Mo in a cycle": [0, 0, 0, 0, 0, 0, 0.4], "Si in a cycle": [0, 0, 0, 0, 0, 0, 0.81], "Mo from the precursor alone": [0, 0, 0.0053, 0, 0.0065, 0, 0.014], "still_changing_in_the_last_cycle": "400 to 650 °C", "at_375_°C_where_the_cycles_give_no_growth": {"left_on_each_nm2": {"Si*": 14, "C2*": 5.6}, "most_limiting_step": "MoBr3* → MoBr3(g), in the dose and purge of MoBr4. Its barrier on the bare face is 4.93 eV. Made ten times faster both ways, it raises the growth a few cycles later from 0.00012 to 1.2, the most of 17 tried that pile up no residue. Over the last 20 of 200 more cycles the mean growth is 0.23 with that haste, and 9e-05 without. The gas's vapour pressure may be what limits it."}}, "optB88-vdW": {"outcomes": {"50 to 650 °C": "no growth of MoSi2, with solid C favoured"}, "°C": [100, 150, 200, 250, 300, 350, 400], "Mo in a cycle": [0, 0, 0, 0, 0, 0, 0], "Si in a cycle": [0, 0, 0, 0, 0, 0, 0], "Mo from the precursor alone": [0.0069, 0.0066, 0.012, 0, 0, 0, 0], "earlier_cycles_that_did_grow_where_the_last_doesn't,_if_ten_or_more": {"200 °C": 35, "225 °C": 20, "250 °C": 10}, "at_400_°C_where_the_cycles_give_no_growth": {"left_on_each_nm2": {"Si*": 14, "C2*": 8.8}}}, "RPBE": {"outcomes": {"50 to 650 °C": "no growth of MoSi2, with solid C favoured"}, "°C": [100, 150, 200, 250, 300, 350, 400], "Mo in a cycle": [0, 0, 0, 0, 0, 0, 0], "Si in a cycle": [0, 0, 0, 0, 0, 0, 0], "Mo from the precursor alone": [0, 0.0053, 0, 0, 0.0063, 0.081, 0.23], "still_changing_in_the_last_cycle": "225 °C", "earlier_cycles_that_did_grow_where_the_last_doesn't,_if_ten_or_more": {"250 °C": 17, "275 °C": 13}, "at_400_°C_where_the_cycles_give_no_growth": {"left_on_each_nm2": {"Si*": 14, "C2*": 5.6}}}, "rev-vdW-DF2, if every adsorbate crowds every other": {"50 to 275 °C": "no growth of MoSi2", "325 °C": "no growth of MoSi2", "350 °C": "no growth of MoSi2, with solid C favoured", "375 to 425 °C": "self-limited growth, with solid C favoured", "450 to 525 °C": "no growth of MoSi2, with solid C favoured", "550 to 650 °C": "unlimited growth, with solid C favoured"}, "rev-vdW-DF2, if a metal atom can join or leave the film with one halogen, as at a kink": {"50 to 650 °C": "no growth of MoSi2, with solid C favoured"}}, "one_simulated_cycle": {"about": "Cycle 100 of rev-vdW-DF2's simulation at 400 °C, on each nm². Only the largest amounts are given.", "doses": [{"dose": "MoBr4", "gases_given_off_less_taken_up": {"MoBr4(g)": -0.043, "MoBr3(g)": 0.043, "SiBr2(g)": 0.022}, "left_after_its_purge": {"Si*": 14, "C2*": 9.1}, "change_in_solids": {}}, {"dose": "SiH3CH3", "gases_given_off_less_taken_up": {"H2(g)": 0.036, "SiH3CH3(g)": -0.022, "CH3(g)": 0.02}, "left_after_its_purge": {"Si*": 14, "C2*": 9.1}, "change_in_solids": {}}]}, "simulated_window_up_to_400_°C": {"rev-vdW-DF2": "none", "r²SCAN+rVV10": "none", "optB88-vdW": "none", "RPBE": "none", "agreement": "No functional has one.", "rev-vdW-DF2, if every adsorbate crowds every other": "300 °C", "rev-vdW-DF2, if the steps whose tops weren't found have no barrier": "none", "rev-vdW-DF2, if a metal atom can join or leave the film with one halogen, as at a kink": "none", "self-limited growth, without the window's other conditions": {"rev-vdW-DF2": "none", "r²SCAN+rVV10": "400 °C", "optB88-vdW": "none", "RPBE": "none"}}}